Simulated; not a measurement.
{"film": "amorphous In–Ga oxide (In:Ga = 3:1)", "defect": "an oxygen vacancy", "method": "Plane-wave PAW DFT in VASP 6.6.1, with the potentials In_d, Ga_d_GW, Zn, O and H, at 450 eV, in a periodic amorphous cell of about 72 metal atoms, made self-consistent at the one k-point (¼, ¼, ¼). Each run begins with a rough one in PBEsol, which in a charged cell gives a BRMIX warning, as it starts from neutral atoms. Every run is a single point at a structure that r²SCAN relaxed in our DFT code, in a cell that a learned potential had quenched. A defect's structure is a minimum from a search about one site. It needn't be the lowest there, nor its charge the stable one. The cell has one defect for about 100 O, and a uniform background cancels any charge. Its O are matched to the perfect film's by the least movement, which also names any vacant site, and a distance from the defect is from the nearest of that site and its H. r²SCAN and LAK are meta-GGAs, and HSE06 is a screened hybrid. A shift is a core electron's binding energy, as XPS sees it, less its element's mean in the perfect cell. An initial-state shift has no hole, and is that of the depth of r²SCAN's 1s level, for the metals too. A shift with the hole comes from the cost in total energy of taking an electron from one atom's O 1s, In 3d, Ga 2p or Zn 2p shell and out of the cell, while the valence electrons relax, without spin, and the atoms and the other core electrons are held. That cost less the 1s level's depth is set against its mean over eight O, or two atoms of that metal, drawn at random from the perfect cell, and the difference is added to the initial-state shift. A defect's cell is aligned with the perfect one on the levels of the half of the atoms that lie furthest from the defect. The atoms described are any hydroxyl's O, the nearest metal to any H on metal and, where electrons are trapped, the nearby metal or pair of metals whose spheres gain most s electrons in r²SCAN. Beside an H, those must also match the metals that hold the electrons in our DFT code. If that leaves no O or no metal, the most changed one is added, which is that within 4 Å whose 1s level the defect moves most, up or down. In, Ga and Zn count as bonded to O within 2.65, 2.35 and 2.5 Å, and to H within 2.45, 2.2 and 2.25, and H to O within 1.3.", "film's_making": "The film is modelled by 8 cubic, periodic and stoichiometric cells of 180 atoms, with no surface and no hydrogen of their own. A learned potential cooled each from a melt, at 10 K/ps from 1,900 to 700 K, at no pressure. r²SCAN relaxed the cells to zero pressure, though a cube keeps a shear stress of about 1 GPa, and aged them: it put a vacancy (neutral, and +2) or a proton at each O, or a hydride beside each metal atom, relaxed, undid that and relaxed again, and kept any form that was over 0.04 eV lower with no O–O or metal–metal bond. A wider search can still find lower ones. A sputtered or ALD film isn't made so, and its structure may differ.", "known_errors": "An initial-state shift can have the wrong sign beside a defect: in our first 450 or so defects, r²SCAN's hole added 0.4 to 1.0 eV at a hydroxyl, and took 0.3 to 1.0 eV from a metal with trapped electrons, 0.2 ± 0.1 from a hydride's metal and 0.1 ± 0.2 from an O beside a vacancy. Beside a charged defect that was alone, with no free carriers, the shifts would be roughly 0.2 eV higher for each positive charge and lower for each negative one, which can be 100% of them, and that isn't added. The few drawn atoms leave the zero of the shifts with a hole unsure by about 0.04 eV, or 8% of a shift of 0.5 eV. In five defects' cells, a cutoff of 600 eV or four k-points moved r²SCAN's shifts by at most 0.01 eV, or 2% of their mean size. Between gases, such shifts were within about 5% of those of PySCF with all electrons, though each metal had only two or three gases. No larger cell was tried, and no second code has repeated a film.", "lab_check": "Against hydroxyls' measured O 1s shifts in eight crystalline hydroxides and oxyhydroxides, r²SCAN's were 14% (0.16 eV) off on average, mostly too small, which passes our bar of 25%. LAK's and HSE06's were 12% off. In amorphous InGaZnO₄, ZnGa₂O₄ and ZnAl₂O₄, seven separations of O 1s from a metal's line, less the same in that metal's own oxide, were 92% (0.23 eV) off in r²SCAN, which misses that bar, though the sources themselves scatter by 0.1 to 0.3 eV. The shifts of metal–metal bonds in GaSe and InSe had the right sign and were 33% too small, but are too few for a test. No shift at a vacancy or a hydride was checked.", "series": "XPS shifts: oxygen vacancies in amorphous In–Ga oxide (In:Ga = 3:1)", "cell": {"name": "cell 6, site 169", "atoms_with_no_defect": "In54 Ga18 O108", "side_Å": 13.28, "film's_density_g/cm³": 6.51}, "charge": "+2", "metals_about_the_vacant_site_in_the_perfect_film": "In3", "atoms_within_4_Å_of_the_defect_or_described_below,_by_their_numbers_in_this_cell,_xyz_in_Å": "the vacant site: 0.00 0.00 0.00; In 15: 2.42 -0.35 0.11; In 7: -1.52 -1.89 -1.03; O 177: 1.88 -0.23 -1.90; O 131: 1.48 -2.11 0.92; In 12: 0.25 0.88 -2.68; In 1: -0.19 1.32 2.50; O 155: -2.12 1.23 1.61; Ga 54: -0.02 -2.13 2.04; O 141: -1.55 -2.33 1.03; O 78: 0.37 -2.75 -1.47; O 167: -1.23 -0.74 -2.80; O 134: 0.05 -0.64 3.11; O 175: 2.70 1.73 0.15; O 126: 0.46 2.90 1.35; O 111: -1.53 1.96 -2.29; O 161: -3.34 -0.53 -0.60; O 146: 1.06 2.74 -1.95; Ga 65: 1.63 3.21 -0.19; O 137: 3.09 -0.12 2.18; Ga 56: 1.47 -3.59 -0.27", "atoms": [{"line": "O 1s of atom 177", "is": "the most changed O within 4 Å", "neighbours_(and_how_many_O_each_metal_has)": "In at 2.08 Å (5 O), In at 2.12 Å (5 O), In at 2.12 Å (5 O)", "from_the_defect_Å": 2.68, "in_the_perfect_film": "In at 2.06 Å (5 O), In at 2.09 Å (6 O), In at 2.11 Å (5 O)", "moved_from_there_Å": 0.18, "initial-state_shift_in_r²SCAN_eV": 0.18, "of_which_the_change_from_the_perfect_film_eV": 0.47, "shift_with_the_hole_eV": {"r²SCAN": 0.1, "LAK": 0.11, "HSE06": 0.11}}, {"line": "In 3d of atom 15", "is": "the most changed metal within 4 Å", "neighbours": "O at 2.06, 2.08, 2.09, 2.16 and 2.19 Å; nearest metal In at 3.13 Å", "from_the_defect_Å": 2.45, "in_the_perfect_film": "O at 2.09, 2.15, 2.17, 2.19, 2.22 and 2.25 Å; nearest metal In at 3.16 Å", "moved_from_there_Å": 0.27, "initial-state_shift_in_r²SCAN_eV": 0.19, "of_which_the_change_from_the_perfect_film_eV": 0.52, "shift_with_the_hole_eV": {"r²SCAN": 0.21, "LAK": 0.19, "HSE06": 0.23}}], "other_atoms_within_4_Å": {"columns": "the atom (and its neighbours), its distance from the defect in Å, its initial-state shift in r²SCAN, and the change in that from the perfect film, in eV", "rows": ["In 7 (5 O, was 6 O) 2.63 0.49 0.32", "O 131 (In2Ga2) 2.74 0.76 0.23", "In 12 (5 O) 2.83 0.17 0.25", "In 1 (5 O) 2.84 0.53 0.15", "O 155 (In3) 2.93 0.11 -0.02", "Ga 54 (4 O) 2.95 0.04 -0.01", "O 141 (In2Ga) 2.98 0.29 0.19", "O 78 (In2Ga) 3.14 0.11 0.12", "O 167 (In4) 3.15 0.28 0.22", "O 134 (In3Ga) 3.18 0.63 0.02", "O 175 (In3Ga) 3.21 0.28 0.25", "O 126 (InGa2) 3.23 0.52 -0.09", "O 111 (In3) 3.38 -0.20 0.13", "O 161 (In4) 3.43 0.30 0.03", "O 146 (In3Ga) 3.52 -0.05 0.06", "Ga 65 (5 O) 3.61 0.09 0.02", "O 137 (In4) 3.79 -0.49 0.06", "Ga 56 (4 O) 3.89 0.05 0.09"]}, "initial-state_shifts_in_r²SCAN_of_the_cell's_107_O": {"mean_change_from_the_perfect_film_of_the_13_within_4_Å_eV": 0.13, "greatest_eV": {"here": 0.9, "at_the_same_sites_in_the_perfect_film": 0.85}, "number_over_+0.8_eV": {"here": 1, "at_the_same_sites_in_the_perfect_film": 3}}, "rough_addition_to_the_shifts_beside_the_defect_if_it_were_alone,_with_no_background_or_free_carriers,_as_a_point_charge_in_the_film's_calculated_static_permittivity_eV": 0.34, "mean_seconds_for_one_hole_on_16_vCPUs,_with_the_last_two_starting_from_r²SCAN's_orbitals": {"the start in PBEsol": 318, "r²SCAN": 480, "LAK": 724, "HSE06": 2596}, "run_times": ["r²SCAN ground state, with core levels and field gradients, in VASP, 2 runs (179 to 180 atoms): 516 to 853 s each on 16 vCPUs (AMD EPYC, Intel Xeon).", "single points with a core hole in r²SCAN, then LAK, then HSE06, in VASP, 2 runs (179 atoms): 2,848 to 5,392 s each on 16 vCPUs (AMD EPYC, Intel Xeon).", "LAK ground state, with core levels and field gradients, in VASP (179 atoms): 1,162 s on 16 vCPUs (AMD EPYC).", "HSE06 ground state, with core levels and field gradients, in VASP (179 atoms): 2,415 s on 16 vCPUs (AMD EPYC)."]}